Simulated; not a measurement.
{"material": "amorphous Si₈₇Al₁₃ oxynitride with 61% N", "family": "silicate glasses and oxynitrides", "design": {"base": "Si", "second": "Al", "second_percent": 13, "third": null, "third_percent": 0, "fourth": null, "fourth_percent": 0, "nitrogen": 61}, "nominal_atomic_percent": {"Al": 5.24, "N": 36.43, "O": 23.29, "Si": 35.04}, "method": "One cell of this glass, which learned potentials quenched from the melt and DFT then relaxed. One cell's values scatter about the glass's. Springs kept the hot anions from pairing. So fast a quench leaves more disorder than a real glass has, and the composition may really crystallise or unmix. VASP then calculated the cells in r²SCAN+rVV10 at one k-point, without spin. A cell counts as relaxed if no force is over 0.15 eV/Å. A learned potential proposes how the ions follow a strain or a field, and directions in which it slides are pinned. That can leave one cell's modulus a fifth too high. The moduli are Voigt's averages, an upper bound. Neighbours are counted within 1.32 times the cation's usual distance to its three nearest anions, and their means are over the cations. The mean bond length averages each kind of bond's median. The formation energy is from the elements' crystals and molecules, whose runs had their own cutoff and k-meshes, with no correction. The electrons' responses are plain r²SCAN's. The spectrum is of independent electrons on a finer mesh, with the empty bands raised by HSE06's shift. Tauc's line is fitted where α is 30,000 to 200,000 per cm, and no gap is given where it ends well below the cells' lowest transitions. The index is at 633 nm, from ε∞ in a finite field, with that spectrum's dispersion.", "check_against_measurements": {"summary": "Against measurements on dense films and bulk glasses of oxides and oxynitrides, this method's mean error, and its root-mean-square error in a change, were: density 1% low and 5% (45 cases); Young's modulus 18% low and 21% (29 cases); index 1% high and 3% (34 cases); dielectric constant κ 3% low and 37% (76 cases); Tauc gap 13% low and 23% (31 cases, and 1 with no value). Over amorphous materials of all sorts, they were 1% high and 2% for 50 bond lengths, and 1% high and 13% for 53 coordination numbers. No formation energy or thermal conductivity was compared.", "properties": {"density": {"bar": "met", "least_change_taken_as_resolved": "12%"}, "Young's modulus": {"bar": "missed, with an error in a change of 21% (23% among films), against a bar of 11% and 64% for predicting no change", "least_change_taken_as_resolved": "26%"}, "refractive index": {"bar": "missed, with an error in a change of 4.1% among films, against a bar of 3.5% and 19% for predicting no change", "least_change_taken_as_resolved": "7%"}, "dielectric constant κ": {"bar": "missed, with an error in a change of 37% (45% among films), against a bar of 15% and 90% for predicting no change", "least_change_taken_as_resolved": "45%"}, "Tauc gap": {"bar": "missed, with an error in a change of 23%, against a bar of 9% and 39% for predicting no change", "least_change_taken_as_resolved": "26%"}, "mean bond length": {"bar": "missed, with an error in a change of 2.7% among films, against a bar of 2% and 22% for predicting no change", "least_change_taken_as_resolved": "4%"}, "mean coordination number": {"bar": "missed, with an error in a change of 13% (15% among films), against a bar of 10% and 69% for predicting no change", "least_change_taken_as_resolved": "17%"}}}, "atoms_in_the_cell": {"Al": 5, "N": 37, "O": 24, "Si": 36}, "density_g_per_cm3": 2.864, "youngs_modulus_gpa": 188.194, "mean_coordination": 4.0, "mean_bond_length_angstrom": 1.722, "formation_energy_ev_per_atom": -1.719, "static_dielectric_constant": 7.297, "refractive_index": 1.857, "tauc_gap_ev": 5.049, "bulk_modulus_gpa": 125.567, "shear_modulus_gpa": 75.265, "electronic_dielectric_constant": 3.367, "hse06_gap_between_levels_at_gamma_ev": 3.264, "failures": [], "structure_from_the_learned_potential": {"cubic_cell_side_angstrom": 10.611, "positions_angstrom": {"Al": [[10.592, 7.027, 1.507], [0.295, 10.265, 10.176], [4.258, 10.581, 3.894], [0.374, 3.364, 7.717], [4.93, 10.274, 9.743]], "N": [[10.168, 3.882, 4.166], [0.232, 5.029, 6.938], [1.019, 8.703, 1.238], [8.46, 9.724, 2.415], [3.419, 1.239, 2.705], [3.964, 6.565, 2.398], [7.67, 5.637, 8.662], [4.413, 7.138, 5.239], [2.08, 3.264, 2.973], [3.427, 2.159, 10.384], [2.075, 2.417, 7.666], [0.312, 8.789, 3.999], [1.201, 5.755, 1.927], [7.009, 2.673, 5.458], [1.372, 9.111, 9.245], [9.065, 7.323, 2.475], [1.293, 1.045, 0.119], [4.922, 3.146, 4.233], [9.708, 2.54, 6.595], [5.333, 8.484, 9.383], [3.63, 0.457, 5.653], [3.534, 9.991, 0.375], [1.235, 1.668, 4.993], [9.08, 1.481, 3.902], [6.205, 0.57, 3.702], [7.355, 3.009, 2.593], [8.081, 7.907, 10.474], [4.74, 3.447, 1.669], [3.095, 9.078, 3.454], [6.854, 10.492, 9.899], [6.109, 3.725, 10.411], [5.779, 5.08, 6.449], [2.933, 7.196, 10.473], [0.622, 3.515, 9.558], [1.048, 7.819, 6.7], [8.214, 9.346, 4.916], [10.129, 3.523, 1.714]], "O": [[3.355, 8.977, 7.304], [3.059, 4.682, 0.451], [7.307, 3.167, 7.966], [1.261, 10.543, 7.005], [7.844, 9.108, 8.011], [6.598, 5.441, 2.026], [3.161, 4.831, 6.531], [2.012, 6.724, 4.288], [7.839, 0.816, 7.304], [6.319, 8.008, 1.905], [1.041, 0.337, 2.7], [9.511, 0.216, 9.355], [5.839, 9.571, 6.319], [10.122, 6.544, 4.986], [4.621, 2.708, 6.855], [9.742, 5.759, 0.1], [5.308, 6.266, 0.055], [7.337, 7.29, 6.449], [4.251, 6.559, 8.046], [8.34, 4.992, 5.987], [3.964, 4.102, 8.94], [9.927, 7.12, 8.608], [8.638, 3.527, 10.119], [4.556, 0.418, 8.231]], "Si": [[5.543, 3.516, 5.811], [1.838, 2.281, 9.664], [1.786, 9.132, 7.624], [6.332, 3.902, 1.515], [1.488, 9.356, 2.846], [1.834, 1.579, 3.381], [10.054, 4.009, 0.068], [8.055, 0.117, 8.733], [4.329, 6.068, 6.476], [7.911, 8.263, 1.604], [0.279, 6.587, 7.481], [6.396, 2.26, 3.902], [3.828, 3.002, 2.942], [4.291, 3.653, 10.545], [0.836, 7.52, 4.995], [9.251, 8.651, 3.602], [8.001, 2.339, 6.774], [6.929, 8.805, 9.533], [2.789, 6.052, 1.204], [7.245, 5.754, 6.919], [2.328, 8.761, 0.02], [3.502, 7.399, 3.906], [9.005, 2.951, 2.913], [2.915, 0.893, 0.808], [9.857, 5.017, 5.497], [4.419, 7.079, 9.548], [7.299, 8.888, 6.328], [7.834, 0.038, 3.726], [3.456, 3.569, 7.542], [7.313, 4.028, 9.313], [4.419, 10.166, 6.89], [8.748, 6.572, 9.615], [10.22, 2.171, 5.029], [5.514, 6.599, 1.651], [2.18, 1.098, 6.324], [0.765, 4.287, 2.677]]}}, "structure_relaxed_by_dft": {"cubic_cell_side_angstrom": 10.589, "positions_angstrom": {"Al": [[10.563, 7.014, 1.495], [0.283, 10.243, 10.184], [4.248, 10.552, 3.887], [0.373, 3.359, 7.701], [4.921, 10.259, 9.733]], "N": [[10.148, 3.878, 4.154], [0.237, 5.014, 6.906], [0.998, 8.696, 1.232], [8.437, 9.695, 2.417], [3.412, 1.237, 2.68], [3.956, 6.538, 2.393], [7.655, 5.621, 8.636], [4.408, 7.15, 5.228], [2.079, 3.262, 2.973], [3.435, 2.145, 10.361], [2.073, 2.407, 7.658], [0.313, 8.787, 3.998], [1.199, 5.747, 1.913], [6.987, 2.654, 5.445], [1.352, 9.093, 9.238], [9.048, 7.291, 2.48], [1.29, 1.052, 0.129], [4.913, 3.143, 4.215], [9.684, 2.523, 6.594], [5.309, 8.464, 9.368], [3.617, 0.451, 5.638], [3.526, 9.96, 0.382], [1.236, 1.678, 4.984], [9.063, 1.475, 3.892], [6.177, 0.558, 3.683], [7.347, 2.993, 2.581], [8.06, 7.886, 10.46], [4.739, 3.442, 1.661], [3.083, 9.059, 3.439], [6.834, 10.468, 9.886], [6.111, 3.719, 10.39], [5.764, 5.068, 6.427], [2.921, 7.168, 10.442], [0.645, 3.527, 9.536], [1.055, 7.815, 6.687], [8.201, 9.33, 4.916], [10.117, 3.516, 1.707]], "O": [[3.346, 8.973, 7.316], [3.055, 4.654, 0.448], [7.274, 3.157, 7.942], [1.242, 10.53, 6.989], [7.827, 9.087, 8.005], [6.6, 5.434, 2.032], [3.15, 4.825, 6.505], [2.005, 6.707, 4.269], [7.817, 0.803, 7.293], [6.302, 7.998, 1.914], [1.037, 0.346, 2.69], [9.494, 0.223, 9.343], [5.826, 9.554, 6.307], [10.087, 6.56, 4.991], [4.603, 2.697, 6.829], [9.725, 5.753, 0.1], [5.303, 6.248, 0.059], [7.323, 7.278, 6.442], [4.242, 6.545, 8.022], [8.32, 4.971, 5.96], [3.971, 4.093, 8.916], [9.895, 7.1, 8.57], [8.637, 3.518, 10.08], [4.56, 0.431, 8.221]], "Si": [[5.53, 3.506, 5.791], [1.846, 2.276, 9.646], [1.772, 9.124, 7.62], [6.333, 3.898, 1.512], [1.476, 9.341, 2.835], [1.832, 1.58, 3.375], [10.048, 4.004, 0.065], [8.036, 0.121, 8.73], [4.319, 6.065, 6.451], [7.898, 8.237, 1.61], [0.284, 6.572, 7.451], [6.382, 2.249, 3.886], [3.819, 3.0, 2.925], [4.296, 3.636, 10.52], [0.843, 7.522, 4.985], [9.23, 8.617, 3.612], [7.978, 2.324, 6.76], [6.901, 8.784, 9.525], [2.783, 6.027, 1.194], [7.23, 5.74, 6.893], [2.321, 8.734, 0.022], [3.497, 7.383, 3.891], [8.994, 2.941, 2.904], [2.913, 0.886, 0.813], [9.836, 5.017, 5.474], [4.408, 7.056, 9.527], [7.285, 8.875, 6.322], [7.811, 0.032, 3.716], [3.446, 3.565, 7.523], [7.305, 4.019, 9.285], [4.411, 10.154, 6.882], [8.727, 6.564, 9.59], [10.193, 2.159, 5.028], [5.505, 6.586, 1.656], [2.172, 1.097, 6.31], [0.768, 4.285, 2.672]]}}, "run_times": ["melt and quench on the learned potential PET-MAD-S 1.6 (with VASP's single points, to correct its pressure), 6 runs (102 to 104 atoms): 5,187 to 6,943 s each on 4 vCPUs (AMD EPYC).", "r²SCAN+rVV10 relaxation in VASP, 6 runs (102 to 104 atoms): 183 to 395 s each on 16 vCPUs (AMD EPYC, Intel Xeon).", "r²SCAN response to a field in VASP, 4 runs (102 to 104 atoms): 465 to 805 s each on 16 vCPUs (AMD EPYC, Intel Xeon).", "r²SCAN+rVV10 force constants in VASP, 4 runs (102 to 104 atoms): 403 to 476 s each on 16 vCPUs (AMD EPYC, Intel Xeon).", "r²SCAN+rVV10 elastic constants in VASP, 6 runs (102 to 104 atoms): 432 to 779 s each on 16 vCPUs (AMD EPYC, Intel Xeon).", "HSE06 levels in VASP, 4 runs (102 to 104 atoms): 82 to 125 s each on 16 vCPUs (AMD EPYC, Intel Xeon).", "r²SCAN optical spectrum in VASP, 4 runs (102 to 104 atoms): 341 to 553 s each on 16 vCPUs (AMD EPYC, Intel Xeon)."]}